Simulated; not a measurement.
{"formula": "Li2ScNpF8", "space_group": "C2", "property": "refractive index and optical absorption", "method": {"name": "r²SCAN by independent particles, moved to HSE06's gap, without excitons, local fields, phonons or spin–orbit coupling", "program": "dft", "known_error": "We have no test on magnets, and in our tests on 54 other crystals with direct gaps over 1.2 eV, it missed the refractive index measured below the gap by 3% on average."}, "notes": ["Spin–orbit coupling, which is left out, splits a partly filled f shell, and may change the gap and this spectrum markedly.", "The onsets share the error of HSE06's gap. We have no test on such magnets, and in our tests on four magnetic dioxides of actinides HSE06 missed the measured gap by 0.3 eV on average.", "Coordinates of k are in the reciprocal axes of the conventional cell.", "The remaining notes are on the crystal's structure and ground state.", "A partly filled 5f shell has several states in r²SCAN, and a calculation can end in one that is up to 0.1 eV per atom above the lowest, with another gap and another ranking of the magnetic orders.", "The ground state's moments on neptunium are the spins alone, without the orbital moments that spin–orbit coupling brings. The real moments on neptunium, and their order, may be quite different, or they may vanish.", "r²SCAN puts the filled 5f levels of neptunium too high and the empty ones too low, so the real gap may be much wider than r²SCAN's, as it was by 1.5 to 2 eV in our tests of three dioxides.", "With spin–orbit coupling a gap in r²SCAN is usually too narrow, so it needn't be nearer the real one than the gap without.", "r²SCAN can choose the wrong magnetic order, or give one to a crystal that really has none."], "caution": "Some of these results are doubtful; see the notes after them.", "values": {"refractive_index_at_long_wavelengths": 1.55, "electronic_permittivity": 2.42, "refractive_index_at_589_nm": 1.57, "refractive_index_at_589_nm_by_polarisation": {"at 19° from a": 1.55, "at 63° from c": 1.57, "along b": 1.58}, "birefringence_at_long_wavelengths": 0.025, "birefringence_at_589_nm": 0.029, "abbe_number": 47, "onset_of_direct_absorption_at_1_per_μm_eV": 3.57, "onset_above_band_gap_eV": 0.03, "onset_of_direct_absorption_at_10_per_μm_eV": 5.86, "direct_absorption_at_589_nm_per_μm": 0, "efficiency_of_an_ideal_solar_cell_0.5_μm_thick_by_direct_absorption_percent": 0.8}, "structure": {"cell": {"a": 7.223, "b": 10.779, "c": 5.108, "beta": 134.15}, "sites": [["Li", "2a", 0, 0, 0], ["Li", "2b", 0, 0.2415, 0.5], ["Sc", "2a", 0, 0.4948, 0], ["Np", "2b", 0, 0.7468, 0.5], ["F", "4c", 0.1395, 0.332, 0.3563], ["F", "4c", 0.1845, 0.9245, 0.9028], ["F", "4c", 0.2127, 0.5641, 0.5261], ["F", "4c", 0.2183, 0.6563, 0.0715]], "relaxed_in": "r²SCAN", "starting_structure": "a calculated one from the Alexandria database"}, "ground_state": {"method": "r²SCAN", "program": "dft", "energy_above_hull_meV_per_atom": 40, "magnetic_order": "ferromagnetic", "kind_of_order_is_decided_in_this_method": false}, "notes_on_the_results": {"notes": ["Every transition is moved up by 1.82 eV, which makes the least direct gap 3.55 eV, as in HSE06. The band gap in HSE06 is 3.53 eV, and without phonons nothing is absorbed between the two.", "The transition across r²SCAN's least direct gap, at the zone-boundary point k = (1, 0, −0.5), is weak: its Kane energy 2|p|²/m is 0.02 eV, as a mean over polarisations. No transition at that point up to 3.0 eV higher has a mean Kane energy of 1 eV.", "The polarisations' onsets lie close together: their spread, from where one reaches 1 per μm to where all do, is 0.05 eV.", "Up to 11 eV, the mean ε₂, smoothed by 0.1 eV, has peaks of 0.25 at 4.7 eV, 0.49 at 5.9 eV, 0.36 at 7.2 eV and 0.53 at 8.2 eV.", "The shift exceeds the gap that it corrects, so the strength of the absorption near the edge is uncertain. Where that absorption is strong, the index is uncertain too, even at long wavelengths. In a magnet one shift for all transitions is crude, and those within an ion's own shell, which colour many such crystals, are missing. With Np, spin–orbit coupling could lower the edge by anything from almost nothing to about 1.2 eV, and no value from this spectrum is corrected for that. If p, d or f levels of Np form a band edge, spin–orbit coupling mixes them, which can brighten a weak or forbidden transition, though not one that parity forbids. r²SCAN misplaces the f levels of Np, so the transitions from or to them are unreliable.", "The remaining notes are on the crystal's structure and ground state.", "The magnetic order is undecided, since the lowest states are too close to rank with confidence."]}, "run_times": {"this_property": ["HSE06 single point with band energies, 2 runs (12 atoms, 48 k-points, bands at 4 k-points, spin-polarised): 3.5 to 4.4 min each on 16 vCPUs.", "PBEsol+U single point, 2 runs (12 atoms, 16 k-points, spin-polarised): 11 to 30 s each on 4 vCPUs (Intel Xeon).", "PBEsol+U search for the lowest filling of the orbitals (12 atoms, 16 k-points, spin-polarised, light settings): 44 s on 4 vCPUs (Intel Xeon).", "r²SCAN single point with independent-particle optics, 2 runs (12 atoms, 256 k-points, spin-polarised): 1.7 min (1 k-point for the optics, 34 empty bands) and 3.4 min (50 empty bands, k·p interpolation between the k-points) on 16 vCPUs.", "Together these used 3.5 vCPU-hours."]}}